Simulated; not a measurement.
{"material": "Bi(0001) on ZnO(11−20) (wurtzite structure)", "family": "metal films on oxides and halides", "design": {"metal": "Bi(0001)", "substrate": "ZnO(11-20)"}, "interface": "Bi(0001) on ZnO(11−20) (wurtzite structure)", "metal_structure": "α-arsenic", "model": "A clean film on a clean face, at 0 K. It is strained to a common cell with at least six of its atoms to a layer, and never to a smaller one or a multiple of that, even where the two lattices match, so it usually meets the face at many different sites. The work of adhesion is the work to part them, or twice the metal's surface energy if that is less. The contact angle follows from it by the Young–Dupré equation.", "method": "r²SCAN+rVV10 with PAW at 450 eV, in the DFT code. The learned potential PET-MAD searched for the face's reconstruction and the film's placing, and DFT relaxed the lowest that it found, with the ceramic's lower half held and the film's outer layers rigid. There is no dipole correction. Each material's crystal and surface energy, and an insulator's band edges, were calculated once beforehand, and aren't among this design's timed runs.", "check_against_measurements": {"summary": "The work of adhesion was compared with published wetting, mostly read at second hand (Harding 1970, Ogino 1973, Li 1992, Gladkikh 2015, and others). Nearly all is of liquid drops, whose works were divided by 0.78, the median ratio of the liquids' measured tensions to the calculated surface energies. On 46 pairs, changes were 0.73 J/m² off, against 0.84 for predicting none, but changes of substrate alone were no better than predicting none, and Fe, Co and Ni on silica came out about 1 J/m² too low. So the least change is supported only for a change of metal. A single contact angle, fitted to all pairs, does better, at 0.60. Pairs that reacted in the laboratory were left out, though some are allowed here, such as Ti on MgO. The angle was not scored, and the height and the barrier are unchecked. Three pairs that were found later, on Y₂O₃ and BaTiO₃, were missed by 0.4 to 0.6 J/m², and leave those figures nearly as they are. Only 16 of the listed crystals were compared, so the rest are unchecked, as are films of Sb, Bi and compounds.", "properties": {"work of adhesion": {"bar": "missed, with an error in a change of 0.73 J/m² where at most 0.45 was allowed, and 73% of signs right where 80% were needed", "least_change_taken_as_resolved": "0.8 J/m²"}}, "failed": {"a work of adhesion's change between two substrates": "an error in a change of 0.68 J/m², against a bar of 0.45 and 0.60 for predicting no change"}}, "known_limit": "The work to part is the strained film's, while the metal's surface energy is the unstrained one. The contact angle, the cap on the work of adhesion and any interface energy therefore mix the two, and may be biased where the strain changes the film's area by over 5%, as it does in this cell. The size of that bias wasn't calculated.", "warnings": ["A barrier below about 1 eV may be no barrier at all, since r²SCAN's Fermi level stops near its own conduction edge, which lies up to 0.8 eV below HSE06's.", "There is no spin–orbit coupling, which weakens the bonds of metallic bismuth, and lowers the conduction edge of a compound of lead or bismuth."], "work_of_adhesion_J_per_m2": 0.57, "work_to_part_J_per_m2": 0.57, "work_to_part_before_sides_relax_J_per_m2": 0.63, "work_to_part_by_PET_MAD_J_per_m2": 0.32, "given_back_as_sides_relax_J_per_m2": {"film": 0.02, "ceramic": 0.04}, "contact_angle_degrees": 34, "metal_surface_energy_J_per_m2": 0.31, "ceramic_surface_energy_mean_of_both_faces_J_per_m2": 1.36, "first_layer_above_highest_ceramic_atom_angstrom": 2.39, "first_layer_to_nearest_ceramic_atom": {"Bi–Zn": {"least_angstrom": 2.84, "mean_angstrom": 2.99, "film_atoms": 7, "film_atoms_near_the_least": 6, "near_means_within_angstrom": 0.35}, "Bi–O": {"least_angstrom": 2.87, "mean_angstrom": 3.13, "film_atoms": 7, "film_atoms_near_the_least": 4, "near_means_within_angstrom": 0.35}}, "in_the_top_angstrom_of_a_cell_of_the_bare_face": "2 O and 2 Zn", "area_angstrom2": 116.1, "film_principal_strains": [0.0032, -0.0659], "angle_as_laid_between_film_shortest_in_plane_bond_and_face_shortest_repeat_degrees": 10.2, "k_mesh": [3, 3, 1], "electron_barrier_with_HSE06_edges_eV": 0.2, "ceramic_HSE06_gap_on_its_mesh_eV": 2.56, "barrier_range_over_the_middle_atoms_eV": 0.14, "barrier_definition": "The bulk's HSE06 conduction edge, lined up on the electrostatic potential at the slab's middle atoms, less the slab's r²SCAN+rVV10 Fermi level. The range is the span of those atoms' line-ups. That span is between single sites of a thin, relaxed slab, and isn't the mean's error. In 173 test designs the innermost atoms alone moved the mean by at most about 0.25 eV.", "bulk_HSE06_and_r2SCAN_edges_seconds_on_16_CPUs": 14, "crystals": ["Bi is indexed in R-3m, with a = 4.521 Å, c = 12.034 Å, as DFT relaxed it. It started from the Crystallography Open Database's entry 9009658, which PET-MAD relaxed first."], "structure_relaxed_by_PET_MAD": {"cell_angstrom": [[-11.172, 0.0, 0.0], [5.586, -10.391, 0.0], [0.0, 0.0, 31.767]], "elements": ["Zn", "Zn", "Zn", "Zn", "Zn", "Zn", "Zn", "Zn", "O", "O", "O", "O", "O", "O", "O", "O", "Zn", "Zn", "Zn", "Zn", "Zn", "Zn", "Zn", "Zn", "O", "O", "O", "O", "O", "O", "O", "O", "Zn", "Zn", "Zn", "Zn", "Zn", "Zn", "Zn", "Zn", "O", "O", "O", "O", "O", "O", "O", "O", "Zn", "Zn", "Zn", "Zn", "O", "O", "O", "O", "Zn", "Zn", "Zn", "Zn", "O", "O", "O", "O", "Zn", "Zn", "Zn", "Zn", "O", "O", "O", "O", "Zn", "Zn", "Zn", "Zn", "O", "O", "O", "O", "Zn", "Zn", "Zn", "Zn", "Zn", "Zn", "Zn", "Zn", "O", "O", "O", "O", "O", "O", "O", "O", "Bi", "Bi", "Bi", "Bi", "Bi", "Bi", "Bi", "Bi", "Bi", "Bi", "Bi", "Bi", "Bi", "Bi", "Bi", "Bi", "Bi", "Bi", "Bi", "Bi", "Bi", "Bi", "Bi", "Bi", "Bi", "Bi", "Bi", "Bi", "Bi", "Bi", "Bi", "Bi", "Bi", "Bi", "Bi", "Bi", "Bi", "Bi", "Bi", "Bi", "Bi", "Bi"], "positions_angstrom": [[-3.511, -0.114, 5.737], [-9.097, -0.114, 5.737], [2.075, -5.309, 5.737], [-3.511, -5.309, 5.737], [-2.074, -2.711, 5.732], [-7.66, -2.711, 5.732], [3.512, -7.906, 5.732], [-2.074, -7.906, 5.732], [-3.763, -1.941, 5.5], [-9.349, -1.941, 5.5], [1.823, -7.137, 5.5], [-3.763, -7.137, 5.5], [-1.825, -4.538, 5.5], [-7.411, -4.538, 5.5], [3.762, -9.733, 5.5], [-1.825, -9.733, 5.5], [4.679, -10.369, 7.08], [-0.907, -10.369, 7.08], [-6.493, -5.173, 7.08], [-0.907, -5.173, 7.08], [-4.68, -2.575, 7.082], [0.906, -2.575, 7.082], [0.906, -7.77, 7.082], [-4.68, -7.77, 7.082], [-0.948, -1.95, 7.118], [-6.534, -1.95, 7.118], [-6.534, -7.146, 7.118], [-0.948, -7.146, 7.118], [-4.639, -4.547, 7.119], [0.947, -4.547, 7.119], [0.947, -9.743, 7.119], [-4.639, -9.743, 7.119], [-3.724, -0.002, 8.748], [-9.31, -0.002, 8.748], [1.862, -5.197, 8.748], [-3.724, -5.197, 8.748], [-1.862, -2.6, 8.748], [-7.448, -2.6, 8.748], [3.724, -7.795, 8.748], [-1.862, -7.795, 8.748], [-3.724, -1.973, 8.748], [-9.31, -1.973, 8.748], [1.862, -7.169, 8.748], [-3.724, -7.169, 8.748], [-1.862, -4.571, 8.748], [-7.448, -4.571, 8.748], [3.724, -9.767, 8.748], [-1.862, -9.767, 8.748], [-0.937, -0.006, 10.353], [-6.495, -0.011, 10.317], [-6.51, -5.212, 10.335], [-0.918, -5.194, 10.34], [-0.949, -1.985, 10.389], [-6.519, -1.987, 10.378], [-6.538, -7.19, 10.389], [-0.931, -7.172, 10.375], [-4.644, -2.598, 10.353], [0.914, -2.614, 10.336], [0.936, -7.798, 10.352], [-4.666, -7.8, 10.336], [-4.646, -4.575, 10.376], [0.953, -4.589, 10.385], [0.954, -9.778, 10.39], [-4.656, -9.775, 10.365], [1.884, -10.374, 12.044], [-3.711, -10.426, 11.979], [1.879, -5.215, 12.029], [-3.695, -5.189, 12.005], [-3.728, -1.961, 12.011], [-9.323, -2.004, 11.977], [1.845, -7.193, 12.015], [-3.732, -7.162, 11.976], [-1.864, -2.587, 12.046], [-7.472, -2.631, 11.996], [3.707, -7.819, 12.038], [-1.873, -7.774, 12.004], [-1.843, -4.563, 11.983], [-7.425, -4.6, 11.998], [3.754, -9.798, 12.03], [-1.87, -9.742, 11.936], [-0.775, -0.133, 13.494], [-6.37, -0.11, 13.305], [-6.318, -5.346, 13.388], [-0.807, -5.268, 13.455], [-4.849, -2.693, 13.411], [0.852, -2.719, 13.477], [0.773, -7.848, 13.498], [-4.793, -7.968, 13.378], [-0.919, -2.019, 13.665], [-6.582, -1.952, 13.594], [-6.499, -7.205, 13.612], [-1.01, -7.147, 13.65], [-4.601, -4.54, 13.598], [0.959, -4.605, 13.627], [0.914, -9.733, 13.619], [-4.589, -9.818, 13.588], [-4.066, -17.054, 16.066], [-6.609, -9.666, 16.255], [-7.408, -14.106, 15.884], [-13.737, -8.176, 15.8], [-10.471, -11.252, 16.099], [-11.401, -15.659, 16.309], [-3.346, -12.583, 16.06], [-4.993, -14.601, 17.603], [-1.804, -17.66, 17.939], [-8.069, -11.8, 17.801], [-8.774, -16.204, 17.644], [-11.337, -8.69, 17.551], [-12.128, -13.138, 17.818], [-4.034, -10.13, 17.687], [-2.283, -15.381, 20.643], [-4.677, -7.958, 20.643], [-5.475, -12.412, 20.643], [-6.273, -16.865, 20.643], [-8.667, -9.443, 20.643], [-9.465, -13.896, 20.643], [-12.657, -10.927, 20.643], [-3.879, -17.36, 22.255], [-6.273, -9.938, 22.255], [-7.071, -14.391, 22.255], [-13.455, -8.453, 22.255], [-10.263, -11.422, 22.255], [-11.061, -15.876, 22.255], [-3.081, -12.907, 22.255], [-4.677, -14.886, 24.654], [-1.485, -17.855, 24.654], [-7.869, -11.917, 24.654], [-8.667, -16.37, 24.654], [-11.061, -8.948, 24.654], [-11.859, -13.401, 24.654], [-3.879, -10.433, 24.654], [-2.283, -15.381, 26.267], [-4.677, -7.958, 26.267], [-5.475, -12.412, 26.267], [-6.273, -16.865, 26.267], [-8.667, -9.443, 26.267], [-9.465, -13.896, 26.267], [-12.657, -10.927, 26.267]]}, "structure_relaxed_by_DFT": {"cell_angstrom": [[-11.172, 0.0, 0.0], [5.586, -10.391, 0.0], [0.0, 0.0, 31.767]], "elements": ["Zn", "Zn", "Zn", "Zn", "Zn", "Zn", "Zn", "Zn", "O", "O", "O", "O", "O", "O", "O", "O", "Zn", "Zn", "Zn", "Zn", "Zn", "Zn", "Zn", "Zn", "O", "O", "O", "O", "O", "O", "O", "O", "Zn", "Zn", "Zn", "Zn", "Zn", "Zn", "Zn", "Zn", "O", "O", "O", "O", "O", "O", "O", "O", "Zn", "Zn", "Zn", "Zn", "O", "O", "O", "O", "Zn", "Zn", "Zn", "Zn", "O", "O", "O", "O", "Zn", "Zn", "Zn", "Zn", "O", "O", "O", "O", "Zn", "Zn", "Zn", "Zn", "O", "O", "O", "O", "Zn", "Zn", "Zn", "Zn", "Zn", "Zn", "Zn", "Zn", "O", "O", "O", "O", "O", "O", "O", "O", "Bi", "Bi", "Bi", "Bi", "Bi", "Bi", "Bi", "Bi", "Bi", "Bi", "Bi", "Bi", "Bi", "Bi", "Bi", "Bi", "Bi", "Bi", "Bi", "Bi", "Bi", "Bi", "Bi", "Bi", "Bi", "Bi", "Bi", "Bi", "Bi", "Bi", "Bi", "Bi", "Bi", "Bi", "Bi", "Bi", "Bi", "Bi", "Bi", "Bi", "Bi", "Bi"], "positions_angstrom": [[-3.511, -0.114, 5.737], [-9.097, -0.114, 5.737], [2.075, -5.309, 5.737], [-3.511, -5.309, 5.737], [-2.074, -2.711, 5.732], [-7.66, -2.711, 5.732], [3.512, -7.906, 5.732], [-2.074, -7.906, 5.732], [-3.763, -1.941, 5.5], [-9.349, -1.941, 5.5], [1.823, -7.137, 5.5], [-3.763, -7.137, 5.5], [-1.825, -4.538, 5.5], [-7.411, -4.538, 5.5], [3.762, -9.733, 5.5], [-1.825, -9.733, 5.5], [4.679, -10.369, 7.08], [-0.907, -10.369, 7.08], [-6.493, -5.173, 7.08], [-0.907, -5.173, 7.08], [-4.68, -2.575, 7.082], [0.906, -2.575, 7.082], [0.906, -7.77, 7.082], [-4.68, -7.77, 7.082], [-0.948, -1.95, 7.118], [-6.534, -1.95, 7.118], [-6.534, -7.146, 7.118], [-0.948, -7.146, 7.118], [-4.639, -4.547, 7.119], [0.947, -4.547, 7.119], [0.947, -9.743, 7.119], [-4.639, -9.743, 7.119], [-3.724, -0.002, 8.748], [-9.31, -0.002, 8.748], [1.862, -5.197, 8.748], [-3.724, -5.197, 8.748], [-1.862, -2.6, 8.748], [-7.448, -2.6, 8.748], [3.724, -7.795, 8.748], [-1.862, -7.795, 8.748], [-3.724, -1.973, 8.748], [-9.31, -1.973, 8.748], [1.862, -7.169, 8.748], [-3.724, -7.169, 8.748], [-1.862, -4.571, 8.748], [-7.448, -4.571, 8.748], [3.724, -9.767, 8.748], [-1.862, -9.767, 8.748], [-0.931, -0.006, 10.352], [-6.495, -0.006, 10.324], [-6.503, -5.204, 10.336], [-0.917, -5.193, 10.343], [-0.952, -1.979, 10.372], [-6.518, -1.976, 10.362], [-6.533, -7.176, 10.369], [-0.932, -7.166, 10.358], [-4.646, -2.592, 10.36], [0.908, -2.611, 10.336], [0.928, -7.801, 10.347], [-4.666, -7.792, 10.341], [-4.644, -4.566, 10.362], [0.948, -4.58, 10.36], [0.952, -9.774, 10.371], [-4.657, -9.763, 10.348], [1.888, -10.366, 12.031], [-3.705, -10.408, 11.968], [1.886, -5.204, 12.001], [-3.695, -5.159, 12.01], [-3.734, -1.949, 12.002], [-9.324, -1.98, 11.948], [1.854, -7.176, 11.975], [-3.734, -7.132, 11.962], [-1.869, -2.58, 12.039], [-7.474, -2.602, 11.992], [3.708, -7.806, 12.023], [-1.877, -7.75, 11.997], [-1.839, -4.553, 11.964], [-7.426, -4.57, 11.973], [3.754, -9.78, 12.002], [-1.869, -9.72, 11.919], [-0.777, -0.104, 13.477], [-6.398, -0.056, 13.338], [-6.34, -5.295, 13.39], [-0.807, -5.242, 13.461], [-4.832, -2.631, 13.458], [0.855, -2.692, 13.464], [0.805, -7.82, 13.483], [-4.794, -7.927, 13.374], [-0.911, -1.988, 13.625], [-6.594, -1.911, 13.579], [-6.503, -7.165, 13.58], [-0.984, -7.126, 13.613], [-4.613, -4.493, 13.581], [0.965, -4.581, 13.573], [0.911, -9.709, 13.579], [-4.588, -9.779, 13.559], [-4.019, -17.151, 16.028], [-6.583, -9.773, 16.215], [-7.396, -14.222, 15.865], [-13.68, -8.356, 15.716], [-10.405, -11.339, 16.064], [-11.352, -15.761, 16.249], [-3.25, -12.727, 15.96], [-4.935, -14.694, 17.562], [-1.748, -17.756, 17.887], [-8.024, -11.908, 17.779], [-8.731, -16.364, 17.572], [-11.296, -8.794, 17.54], [-12.062, -13.237, 17.778], [-3.982, -10.278, 17.61], [-2.388, -15.407, 20.322], [-4.782, -7.985, 20.322], [-5.58, -12.438, 20.322], [-6.378, -16.892, 20.322], [-8.772, -9.47, 20.322], [-9.57, -13.923, 20.322], [-12.762, -10.954, 20.322], [-3.984, -17.386, 21.935], [-6.378, -9.964, 21.935], [-7.176, -14.418, 21.935], [-13.56, -8.48, 21.935], [-10.368, -11.449, 21.935], [-11.166, -15.902, 21.935], [-3.186, -12.933, 21.935], [-4.782, -14.912, 24.333], [-1.59, -17.881, 24.333], [-7.974, -11.944, 24.333], [-8.772, -16.397, 24.333], [-11.166, -8.975, 24.333], [-11.964, -13.428, 24.333], [-3.984, -10.459, 24.333], [-2.388, -15.407, 25.946], [-4.782, -7.985, 25.946], [-5.58, -12.438, 25.946], [-6.378, -16.892, 25.946], [-8.772, -9.47, 25.946], [-9.57, -13.923, 25.946], [-12.762, -10.954, 25.946]]}, "run_times": ["search of a film's placings with PET-MAD (138 atoms): 181 s on 16 vCPUs (AMD EPYC).", "r²SCAN+rVV10 relaxation of a slab, 5 runs (42 to 138 atoms): 69 to 596 s each on 16 vCPUs (AMD EPYC).", "r²SCAN+rVV10 levels of a slab (138 atoms): 166 s on 16 vCPUs (AMD EPYC)."]}